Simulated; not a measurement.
{"formula": "LaYAu4", "space_group": "C2/m", "property": "Mössbauer parameters", "of": {"nucleus": "197Au"}, "method": {"name": "r²SCAN", "program": "dft", "known_error": "Those of linear gold(I) were 11 to 38% too small, and those of square-planar gold(III) up to 1.9 mm/s off, most of all where the measured one is near zero."}, "notes": ["Spin–orbit coupling is left out, which can move the gradients at and beside Au. In our tests it moved some heavy elements' by next to nothing, and Bi's in Bi₂Se₃ by over half.", "The line was fitted to shifts from −1.47 to +2.45 mm/s, so one outside that range may be further off."], "values": {"sites": {"Au1": {"isomer_shift_mm_per_s": null, "quadrupole_splitting_mm_per_s": -1.49, "Vzz_1e21_V_per_m2": -13.8, "asymmetry": 0.33, "Vzz_axis": "along a"}, "Au2": {"isomer_shift_mm_per_s": null, "quadrupole_splitting_mm_per_s": -2.23, "Vzz_1e21_V_per_m2": -19.1, "asymmetry": 0.8, "Vzz_axis": "along a"}}}, "structure": {"cell": {"a": 9.552, "b": 3.898, "c": 7.721, "beta": 108.36}, "sites": [["La", "2a", 0, 0, 0], ["Y", "2c", 0, 0, 0.5], ["Au", "4i", 0.3338, 0, 0.6678], ["Au", "4i", 0.3428, 0, 0.2087]], "relaxed_in": "r²SCAN", "starting_structure": "a calculated one from the Alexandria database"}, "ground_state": {"method": "r²SCAN", "program": "dft", "energy_above_hull_meV_per_atom": 40, "magnetic_order": "none"}, "notes_on_the_results": {"notes": ["The parameters are for atoms at rest. Velocities are for the γ ray of 77.3 keV. The splitting has the sign of eQVzz, for the ground level's tabulated quadrupole moment Q of +547 mb (Stone, IAEA, INDC(NDS)-0833, 2021). A site's number counts its element's sites in the structure's order.", "At Au1 the isomer shift comes out as +5.05 mm/s.", "At Au2 the isomer shift comes out as +5.66 mm/s.", "By Löwdin's projections in the DFT code, Au1's d orbitals hold 9.65 electrons, and dxy + dx²−y² − (dxz + dyz)/2 − dz² is +0.02, with z along the axis of Vzz; Au2's d orbitals hold 9.64 electrons, and dxy + dx²−y² − (dxz + dyz)/2 − dz² is +0.02, with z along the axis of Vzz. These counts move charge from anions to cations, so they compare only between sites with like neighbours, and to about 0.03 electron. A positive imbalance makes Vzz more positive, but uneven p orbitals, which aren't counted, often outweigh it.", "The isomer shift is against a source in Pt, from the density at the nucleus by a straight line that is fitted to the measured shifts of 12 sites. It misses those by nearly a fifth of their range, so the shift isn't given as a value."]}, "run_times": {"this_property": ["r²SCAN single point with electric field gradients (6 atoms, 3,240 k-points): 41 s on 16 vCPUs (Intel Xeon).", "r²SCAN single point with electric field gradients on a coarser k-mesh as a check (6 atoms, 1,512 k-points): 2.4 min on 4 vCPUs (Intel Xeon).", "r²SCAN single point (6 atoms, 768 k-points): 15 s on 16 vCPUs (AMD EPYC).", "Together these used 24 vCPU-minutes."]}}